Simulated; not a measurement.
{"formula": "Sr5Ru4O15", "space_group": "P-3c1", "property": "electric field gradients and quadrupole couplings", "method": {"name": "r²SCAN", "program": "dft", "known_error": "In our tests on 74 crystals, none a known magnet or with a U, 83 quadrupole couplings lay typically 10% from the measured ones, but small ones can be far off, and in four salts with nearly degenerate d orbitals Fe's Mössbauer splittings were mostly 1.6 to 3 times too large."}, "notes": ["The gradients are for atoms at rest. Vzz is the tensor's principal value of largest size. A coupling is the size of eQVzz/h, for the isotope's tabulated quadrupole moment Q (Stone, IAEA, INDC(NDS)-0833, 2021). A site's number counts its element's sites in the structure's order.", "The gradients are those of the magnetic state, whose order, uneven filling of the orbitals or slight distortion can give a site a gradient or an asymmetry that the structure's symmetry forbids. Where it makes a site's atoms differ, the largest is given. An NQR line leaves out the hyperfine field of that order, which would split it.", "The remaining notes are on the crystal's structure and ground state.", "r²SCAN can choose the wrong magnetic order, or give one to a crystal that really has none."], "caution": "The crystal's structure or ground state is in some doubt; see the notes after the results.", "values": {"sites": {"Sr1": {"Vzz_1e21_V_per_m2": 0.64, "asymmetry": 0.0, "isotope": "87Sr", "quadrupole_coupling_size_MHz": 4.74, "highest_NQR_line_MHz": 0.79}, "Sr2": {"Vzz_1e21_V_per_m2": 3.09, "asymmetry": 0.0, "isotope": "87Sr", "quadrupole_coupling_size_MHz": 22.8, "highest_NQR_line_MHz": 3.8}, "Sr3": {"Vzz_1e21_V_per_m2": 0.123, "asymmetry": 0.0, "isotope": "87Sr", "quadrupole_coupling_size_MHz": 0.907, "highest_NQR_line_MHz": 0.151}, "Ru1": {"Vzz_1e21_V_per_m2": -1.59, "asymmetry": 0.0, "isotope": "101Ru", "quadrupole_coupling_size_MHz": 17.7, "highest_NQR_line_MHz": 5.31}, "Ru2": {"Vzz_1e21_V_per_m2": 0.31, "asymmetry": 0.0, "isotope": "101Ru", "quadrupole_coupling_size_MHz": 3.45, "highest_NQR_line_MHz": 1.03}, "O1": {"Vzz_1e21_V_per_m2": 9.95, "asymmetry": 0.05, "Vzz_axis": "towards a neighbouring Ru", "isotope": "17O", "quadrupole_coupling_size_MHz": 6.16, "highest_NQR_line_MHz": 1.85}, "O2": {"Vzz_1e21_V_per_m2": 9.79, "asymmetry": 0.12, "Vzz_axis": "towards a neighbouring Ru", "isotope": "17O", "quadrupole_coupling_size_MHz": 6.06, "highest_NQR_line_MHz": 1.81}, "O3": {"Vzz_1e21_V_per_m2": 8.09, "asymmetry": 0.04, "Vzz_axis": "towards a neighbouring Ru", "isotope": "17O", "quadrupole_coupling_size_MHz": 5.01, "highest_NQR_line_MHz": 1.5}}}, "structure": {"cell": {"a": 5.563, "c": 22.445}, "sites": [["Sr", "2a", 0, 0, 0.25], ["Sr", "4d", "1/3", "2/3", 0.037], ["Sr", "4d", "1/3", "2/3", 0.3567], ["Ru", "4c", 0, 0, 0.0945], ["Ru", "4d", "1/3", "2/3", 0.1992], ["O", "6f", 0.4582, 0, 0.25], ["O", "12g", 0.1258, 0.3377, 0.6529], ["O", "12g", 0.1231, 0.3288, 0.4455]], "relaxed_in": "r²SCAN", "starting_structure": "a guess, made by putting other elements into another crystal's structure, and relaxing or resizing it with learned potentials"}, "ground_state": {"method": "r²SCAN", "program": "dft", "energy_above_hull_meV_per_atom": 0, "magnetic_order": "antiferromagnetic"}, "notes_on_the_results": {"notes": ["By Löwdin's projections, O1's p orbital along the axis of Vzz holds 1.50 electrons, and the two across it 1.72 each on average; O2's p orbital along the axis of Vzz holds 1.49 electrons, and the two across it 1.72 each on average; O3's p orbital along the axis of Vzz holds 1.46 electrons, and the two across it 1.67 each on average. These counts move charge from anions to cations, so they compare only between sites with like neighbours, and to about 0.03 electron. In our tests such counts followed large changes of a gradient, but not always those of about 10%.", "The remaining notes are on the crystal's structure and ground state.", "Without a U, the gap in r²SCAN of a compound with moments on an open d shell can be several times too narrow.", "The ground state leaves out spin–orbit coupling, which is strong on Ru, and can change or remove the moments, and with them the order and any gap."]}, "run_times": {"this_property": ["r²SCAN single point with electric field gradients (48 atoms, 98 k-points, spin-polarised): 86 s on 16 vCPUs (AMD EPYC).", "r²SCAN single point (48 atoms, 98 k-points, spin-polarised): 1.8 min on 16 vCPUs (AMD EPYC).", "Together these used 51 vCPU-minutes."]}}